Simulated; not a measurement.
{"formula": "Sr2InIrO6", "space_group": "P2_1/c", "property": "relaxed structure and formation energy", "method": {"name": "r²SCAN", "program": "our DFT code", "known_error": "On oxides and halides in our tests, it missed measured formation enthalpies by 0.07 eV per atom and volumes by 1% on average. Its competing phases and elements may have used any of our builds. Put on one zero, their energies agreed within 0.13 meV per atom in nine of ten, but about one magnetic run in fifty ended in another state."}, "notes": ["A learned potential took the relaxation's first steps, and DFT finished it. No distortion of lower symmetry was looked for, except any that an order of spins or orbitals brings, so the crystal may be unstable against one.", "The values with spin–orbit coupling rest on a further run, with no atom moved and the spins started along c. All the others leave it out. In our tests on six compounds, our DFT code and VASP differed by 0.01 eV per atom on average in the coupling's effect on the formation energy.", "The hull is built from a list of measured and predicted phases of these elements, in the same method. Most of those were relaxed by a learned potential and then loosely by DFT, which in a few left the potential's cell as it was.", "In our tests the cohesive energies of 22 transition metals missed by 0.4 eV per atom on average, and a compound carries its elements' errors in proportion.", "A label such as O1 counts that element's sites, in the structure's order.", "Our list of phases has no other structure of this formula, so none was compared.", "Its gap is called direct or indirect in the zone of the magnetic cell, which is twice as large as the crystal's primitive cell and folds its bands.", "The magnetic orders were compared without spin–orbit coupling, which is strong on Ir, and can change which is lowest.", "r²SCAN can choose the wrong magnetic order, or give one to a crystal that really has none."], "caution": "Some of these results are doubtful; see the notes after them.", "structure": {"cell": {"a": 5.687, "b": 5.718, "c": 9.832, "beta": 124.75}, "sites": [["Sr", "4e", 0.2568, 0.033, 0.751], ["In", "2a", 0, 0, 0], ["Ir", "2d", 0.5, 0, 0.5], ["O", "4e", 0.1863, 0.0202, 0.2589], ["O", "4e", 0.2673, 0.702, 0.0343], ["O", "4e", 0.3369, 0.2233, 0.0429]], "relaxed_in": "r²SCAN", "before_relaxation": {"source": "a calculated one from the Alexandria database", "space_group": "P2_1/c", "cell": {"a": 5.749, "b": 5.807, "c": 9.94, "beta": 125.01}, "sites": [["Sr", "4e", 0.2585, 0.039, 0.7501], ["In", "2a", 0, 0, 0], ["Ir", "2d", 0.5, 0, 0.5], ["O", "4e", 0.1829, 0.0212, 0.2615], ["O", "4e", 0.2625, 0.7005, 0.0393], ["O", "4e", 0.3452, 0.2222, 0.0438]]}}, "values": {"formation_energy_eV_per_atom": -2.076, "energy_above_hull_meV_per_atom": 4, "cohesive_energy_eV_per_atom": 5.09, "band_gap_eV": 0.25, "gap_is_direct": false, "least_direct_gap_eV": 0.31, "density_g_per_cm3": 7.31, "volume_Å3_per_atom": 13.14, "magnetic_order": "antiferromagnetic", "kind_of_order_is_decided_in_this_method": true, "net_moment_μB_per_formula_unit": 0.0, "formation_energy_with_spin_orbit_eV_per_atom": -2.092, "band_gap_with_spin_orbit_eV": 0.26, "dimensions_of_bonding": 3, "is_polar": false, "nearest_neighbours_Å": {"Ir–O": 1.93, "In–O": 2.13, "Sr–O": 2.48}, "neighbours": {"Sr": "10 O at 2.48 to 3.24 Å [2 more O at 3.34 to 3.43 Å]", "In": "6 O (4 at 2.13 and 2 at 2.18 Å) [InO₆ octahedron]", "Ir": "6 O (2 at 1.93 and 4 at 2.00 Å) [IrO₆ octahedron]", "O1": "1 Ir at 2.00 Å, 1 In at 2.13 Å (Ir–O–In 156°) and 4 Sr (2 at 2.48 to 2.59 and 2 at 3.19 to 3.24 Å)", "O2": "1 Ir at 1.93 Å, 1 In at 2.18 Å (Ir–O–In 159°) and 3 Sr (1 at 2.55, 1 at 2.75 and 1 at 2.86 Å)", "O3": "1 Ir at 2.00 Å, 1 In at 2.13 Å (Ir–O–In 155°) and 3 Sr (1 at 2.50, 1 at 2.72 and 1 at 2.85 Å)"}, "shortest_distances_of_other_pairs_Å": {"Sr–Ir": 3.34, "Sr–In": 3.35, "Sr–Sr": 3.99}, "lowest_mixture_of_other_formulas": [{"formula": "SrIn2O4", "space_group": "Pnma", "share_of_atoms": 0.35, "formation_energy_eV_per_atom": -2.242, "structure_is_from": "the Materials Project"}, {"formula": "Sr2Ir2O7", "space_group": "Imma", "share_of_atoms": 0.275, "formation_energy_eV_per_atom": -1.775, "structure_is_by_analogy": true}, {"formula": "Sr5Ir3O12", "space_group": "P-62m", "share_of_atoms": 0.25, "formation_energy_eV_per_atom": -2.079, "structure_is_by_analogy": true}, {"formula": "Sr3IrO6", "space_group": "P1", "share_of_atoms": 0.125, "formation_energy_eV_per_atom": -2.306, "structure_is_by_analogy": true}], "energy_above_that_mixture_meV_per_atom": 4}, "notes_on_the_results": {"notes": ["Through its 10 O, Sr shares faces with 2 Sr, 2 In and 2 Ir, edges with 4 Sr, 2 In and 2 Ir, and corners with 8 Sr. Through its 6 O, In shares faces with 4 Sr, edges with 4 Sr, and corners with 6 Ir. Through its 6 O, Ir shares faces with 4 Sr, edges with 4 Sr, and corners with 6 In.", "The formation energy is relative to fcc Sr (ferromagnetic in r²SCAN, unlike the real metal; the moments lower that metal by about 8 meV per Sr atom), tetragonal In, fcc Ir and O₂ molecules.", "Spin–orbit coupling changes the gap by at most a third, and on average narrows the direct gaps by under a third of the least one, so the bands are taken not to be inverted by it. Its band edges weren't searched for again with spin–orbit coupling, so its gap with that may be too wide.", "Without a U, the gap in r²SCAN of a compound with moments on an open d shell can be several times too narrow.", "By the formula's charges, its Ir has four 5d electrons, and in an octahedron spin–orbit coupling usually leaves such an ion with no moment (J = 0). So the real crystal may well have no moments on Ir, and no order of them. In our tests K₂OsBr₆ and Ba₂YIrO₆ kept their moments even with the coupling, though both are really non-magnetic (Warzanowski et al., doi:10.1103/PhysRevB.108.125120, 2023; and Hammerath et al., arXiv:1707.06027, 2017)."]}, "run_times": {"relaxation_and_ground_state": ["The learned potential PET-MAD, first guess at the structure, which DFT may not use (20 atoms): 13 s on 4 vCPUs (AMD EPYC).", "Our DFT code, r²SCAN single point, 2 runs (20 atoms): 19 s (96 k-points, light settings) and 31 s (36 k-points, spin-polarised) on 4 vCPUs (AMD EPYC).", "Our DFT code, r²SCAN single point, 13 runs (spin-polarised): from 9 s (20 atoms, 96 k-points, light settings) to 1.9 min (40 atoms, 180 k-points) on 16 vCPUs (AMD EPYC), summing to 5.8 min.", "Our DFT code, r²SCAN relaxation, 2 runs (spin-polarised): 37 s (40 atoms, 36 k-points, 5 steps) and 64 s (20 atoms, 150 k-points, 10 steps) on 16 vCPUs (AMD EPYC).", "Our DFT code, r²SCAN single point with band energies, 3 runs (40 atoms, spin-polarised): from 27 s (3×3×3 k-mesh, bands at 14 k-points) to 2.4 min (180 k-points, bands at 156 k-points) on 16 vCPUs (AMD EPYC), summing to 4.5 min.", "Our DFT code, r²SCAN+SOC single point with band energies (40 atoms, 3×3×3 k-mesh, bands at 14 k-points): 94 s on 16 vCPUs (AMD EPYC).", "Together these used 3.7 vCPU-hours."]}}